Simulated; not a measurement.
{"formula": "Tl2CdNpCl8", "space_group": "P2/m", "property": "refractive index and optical absorption", "method": {"name": "r²SCAN+rVV10 by independent particles, moved to HSE06's gap, without excitons, local fields, phonons or spin–orbit coupling", "program": "dft", "known_error": "We have no test on magnets, and in our tests on 54 other crystals with direct gaps over 1.2 eV, it missed the refractive index measured below the gap by 3% on average."}, "notes": ["In a magnet one shift for all transitions is crude, and those within an ion's own shell, which colour many such crystals, are missing. With Tl and Np, spin–orbit coupling could lower the edge by anything from almost nothing to about 1.2 eV, and no value from this spectrum is corrected for that. If p, d or f levels of Tl and Np form a band edge, spin–orbit coupling mixes them, which can brighten a weak or forbidden transition, though not one that parity forbids, and can shrink the spread between polarisations. r²SCAN+rVV10 misplaces the f levels of Np, so the transitions from or to them are unreliable.", "Spin–orbit coupling, which is left out, splits a partly filled f shell, and may change the gap and this spectrum markedly.", "The onsets share the error of HSE06's gap. We have no test on such magnets, and in our tests on four magnetic dioxides of actinides HSE06 missed the measured gap by 0.3 eV on average.", "The remaining notes are on the crystal's structure and ground state.", "A partly filled 5f shell has several states in r²SCAN, and a calculation can end in one that is up to 0.1 eV per atom above the lowest, with another gap and another ranking of the magnetic orders.", "The ground state's moments on neptunium are the spins alone, without the orbital moments that spin–orbit coupling brings. The real moments on neptunium, and their order, may be quite different, or they may vanish.", "r²SCAN puts the filled 5f levels of neptunium too high and the empty ones too low, so the real gap may be much wider than r²SCAN's, as it was by 1.5 to 2 eV in our tests of three dioxides.", "r²SCAN+rVV10 can choose the wrong magnetic order, or give one to a crystal that really has none."], "caution": "The crystal's structure or ground state is in some doubt; see the notes after the results.", "values": {"refractive_index_at_long_wavelengths": 1.89, "electronic_permittivity": 3.56, "refractive_index_at_589_nm": 1.95, "refractive_index_at_589_nm_by_polarisation": {"at 35° from a": 1.88, "along b": 1.94, "at 36° from c": 2.03}, "birefringence_at_long_wavelengths": 0.118, "birefringence_at_589_nm": 0.148, "abbe_number": null, "onset_of_direct_absorption_at_1_per_μm_eV": 2.78, "onset_above_band_gap_eV": 0.08, "onset_of_direct_absorption_at_10_per_μm_eV": 4.25, "direct_absorption_at_589_nm_per_μm": 0, "efficiency_of_an_ideal_solar_cell_0.5_μm_thick_by_direct_absorption_percent": 6.7}, "structure": {"cell": {"a": 6.28, "b": 8.198, "c": 7.208, "beta": 90.94}, "sites": [["Tl", "2i", 0, 0.2345, 0], ["Cd", "1g", 0.5, 0, 0.5], ["Np", "1h", 0.5, 0.5, 0.5], ["Cl", "2m", 0.3099, 0, 0.2032], ["Cl", "2n", 0.2978, 0.5, 0.1845], ["Cl", "4o", 0.2525, 0.2655, 0.6211]], "relaxed_in": "r²SCAN+rVV10", "starting_structure": "a calculated one from the Alexandria database"}, "ground_state": {"method": "r²SCAN+rVV10", "program": "dft", "energy_above_hull_meV_per_atom": 77, "magnetic_order": "ferromagnetic", "kind_of_order_is_decided_in_this_method": false}, "notes_on_the_results": {"notes": ["Every transition is moved up by 1.07 eV, which makes the least direct gap 2.72 eV, as in HSE06. That is also its band gap, to within 0.02 eV.", "The transition across r²SCAN+rVV10's least direct gap, at Γ, is forbidden or nearly so: its Kane energy 2|p|²/m is under 0.01 eV. The first transition at that point whose mean Kane energy is 1 eV or more lies 1.70 eV higher.", "Some polarisation reaches 1 per μm at 2.75 eV, and at 2.91 eV all of them do, a spread of 0.15 eV. The first polarisation lies at 45° from c and the last at 34° from a, 81° apart.", "Up to 10 eV, the mean ε₂, smoothed by 0.1 eV, has peaks of 0.62 at 3.3 eV, 0.87 at 4.2 eV, 3.3 at 6.2 eV and 4.6 at 7.8 eV.", "The mean index rises by 0.0638 from 656 to 486 nm, for an Abbe number of 14.9, which doesn't count, since the crystal absorbs at or near those wavelengths.", "Sunlight (AM1.5G) offers 4.0 mA/cm² above the band gap of 2.70 eV, of which a film 500 nm thick on a mirror, with no reflection at its front, absorbs 3.1. With only the radiative loss of a perfect absorber with that gap, a film's efficiency would be 6.7%.", "The remaining notes are on the crystal's structure and ground state.", "The magnetic order is undecided, since the lowest states are too close to rank with confidence.", "The gap depends on the order: in r²SCAN+rVV10 and on the same k-points, another state, with opposed spins and no net moment, has a gap that is 0.10 eV wider.", "The magnetic order is in doubt, since the runs that ranked the orders may have filled the orbitals differently."]}, "run_times": {"this_property": ["HSE06 single point with band energies, 2 runs (12 atoms, 24 k-points, bands at 4 k-points, spin-polarised): 2.0 to 9.3 min each on 16 vCPUs (AMD EPYC).", "PBEsol+U single point, 2 runs (12 atoms, 8 k-points, spin-polarised): 17 s to 2.2 min each on 4 vCPUs (Intel Xeon).", "PBEsol+U search for the lowest filling of the orbitals (12 atoms, 8 k-points, spin-polarised, light settings): 4.7 min on 4 vCPUs (Intel Xeon).", "r²SCAN+rVV10 single point with independent-particle optics, 2 runs (12 atoms, 108 k-points, spin-polarised): 65 s (1 k-point for the optics, 36 empty bands) and 4.1 min (77 empty bands, k·p interpolation between the k-points) on 16 vCPUs (AMD EPYC).", "Together these used 4.9 vCPU-hours."]}}